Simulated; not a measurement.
{"formula": "SrIn2SnBr6", "space_group": "R3", "property": "refractive index and optical absorption", "method": {"name": "r²SCAN+rVV10 by independent particles, moved to HSE06's gap, without excitons, local fields, phonons or spin–orbit coupling", "program": "dft", "known_error": "In our tests on 54 crystals with direct gaps over 1.2 eV, it missed the refractive index measured below the gap by 3% on average, while Abbe numbers were about a quarter too high, and absorption near the edge was often only half the measured."}, "notes": ["The onsets share the error of HSE06's gap. In our tests on 31 oxides and halides of Zn, Cd, Ga, In, Ge, Sn or Sb, HSE06's gap was nearly always narrower than the measured one, by 0.55 eV on average.", "Coordinates of k are in the reciprocal axes of the conventional cell.", "The remaining notes are on the crystal's structure and ground state.", "The gap of a halide in r²SCAN+rVV10 is typically 25 to 35% too narrow, by our tests."], "caution": "Some of these results are doubtful; see the notes after them.", "structure": {"cell": {"a": 8.219, "c": 18.525}, "sites": [["Sr", "3a", 0, 0, 0], ["In", "3a", 0, 0, 0.2292], ["In", "3a", 0, 0, 0.7309], ["Sn", "3a", 0, 0, 0.5021], ["Br", "9b", 0.0387, 0.407, 0.7736], ["Br", "9b", 0.038, 0.6189, 0.2678]], "relaxed_in": "r²SCAN+rVV10", "starting_structure": "a calculated one from the Alexandria database"}, "values": {"refractive_index_at_long_wavelengths": 2.09, "electronic_permittivity": 4.36, "refractive_index_at_589_nm": 2.2, "refractive_index_at_589_nm_by_polarisation": {"across c": 2.21, "along c": 2.16}, "birefringence_at_long_wavelengths": 0.05, "birefringence_at_589_nm": 0.052, "abbe_number": 13, "onset_of_direct_absorption_at_1_per_μm_eV": 3.45, "onset_above_band_gap_eV": 0.14, "onset_of_direct_absorption_at_10_per_μm_eV": 3.97, "direct_absorption_at_589_nm_per_μm": 0, "efficiency_of_an_ideal_solar_cell_0.5_μm_thick_by_direct_absorption_percent": 1.6}, "ground_state": {"method": "r²SCAN+rVV10", "program": "dft", "energy_above_hull_meV_per_atom": 78, "magnetic_order": "none"}, "notes_on_the_results": {"notes": ["Every transition is moved up by 0.49 eV, which makes the least direct gap 3.31 eV, as in HSE06. That is also its band gap.", "The transition across r²SCAN+rVV10's least direct gap, at the zone-boundary point k = (0, 0, 1.5), is weak: its Kane energy 2|p|²/m is 0.43 eV, as a mean over polarisations (0.00 across c and 1.3 along c). The first transition at that point whose mean Kane energy is 1 eV or more lies 1.04 eV higher.", "Some polarisation reaches 1 per μm at 3.34 eV, and at 3.58 eV all of them do, a spread of 0.24 eV. By axis, it is first reached at 3.58 eV across c and 3.34 eV along c.", "Up to 10 eV, the mean ε₂, smoothed by 0.1 eV, has peaks of 4.4 at 4.3 eV and 8.2 at 5.5 eV.", "Spin–orbit coupling, which is left out, narrows the least direct gap by 0.05 eV, and may move the onsets by as much.", "The remaining notes are on the crystal's structure and ground state.", "The crystal's relaxation moved far from the starting structure."]}, "run_times": {"this_property": ["HSE06 single point with band energies (10 atoms, 3×3×3 k-mesh, bands at 3 k-points): 28 s on 16 vCPUs (Intel Xeon).", "r²SCAN+rVV10 single point with independent-particle optics (10 atoms, 4×4×4 k-mesh, 113 bands, k·p interpolation between the k-points): 64 s on 4 vCPUs (Intel Xeon).", "r²SCAN+rVV10 single point with independent-particle optics (10 atoms, 4×4×4 k-mesh, 1 k-point for the optics, 30 empty bands): 40 s on 4 vCPUs (Intel Xeon).", "Together these used 14 vCPU-minutes."]}}